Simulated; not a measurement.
{"formula": "Rb2H2Cl3F", "space_group": "Fmm2", "property": "electric field gradients and quadrupole couplings", "method": {"name": "r²SCAN", "program": "dft", "known_error": "In our tests on 74 crystals, 83 quadrupole couplings of various elements lay typically 10% from the measured ones, and within 25% four times in five, though small ones can be far off."}, "notes": ["The gradients are for atoms at rest. Vzz is the tensor's principal value of largest size. A coupling is the size of eQVzz/h, for the isotope's tabulated quadrupole moment Q (Stone, IAEA, INDC(NDS)-0833, 2021). A site's number counts its element's sites in the structure's order.", "Our tests had no ²H.", "The remaining notes are on the crystal's structure and ground state.", "The gap of a halide in r²SCAN is typically 25 to 35% too narrow, by our tests."], "structure": {"cell": {"a": 8.18, "b": 9.724, "c": 9.855}, "sites": [["Rb", "8b", 0.25, 0.25, 0], ["H", "4a", 0, 0, 0.2007], ["H", "4a", 0, 0, 0.7468], ["Cl", "4a", 0, 0, 0.3897], ["Cl", "8c", 0, 0.1593, 0.7505], ["F", "4a", 0, 0, 0.1006]], "relaxed_in": "r²SCAN", "starting_structure": "a calculated one from the Open Quantum Materials Database"}, "values": {"sites": {"Rb": {"Vzz_1e21_V_per_m2": 3.36, "asymmetry": 0.13, "isotope": "87Rb", "quadrupole_coupling_size_MHz": 10.9, "highest_NQR_line_MHz": 5.44}, "H1": {"Vzz_1e21_V_per_m2": 2.52, "asymmetry": 0.0, "isotope": "2H", "quadrupole_coupling_size_MHz": 0.174, "highest_NQR_line_MHz": 0.131}, "H2": {"Vzz_1e21_V_per_m2": 0.58, "asymmetry": 0.0, "isotope": "2H", "quadrupole_coupling_size_MHz": 0.04, "highest_NQR_line_MHz": 0.03}, "Cl1": {"Vzz_1e21_V_per_m2": 4.6, "asymmetry": 0.32, "Vzz_axis": "along c (towards a neighbouring H)", "isotope": "35Cl", "quadrupole_coupling_size_MHz": 9.08, "highest_NQR_line_MHz": 4.62}, "Cl2": {"Vzz_1e21_V_per_m2": 12.2, "asymmetry": 0.0, "Vzz_axis": "along b (towards a neighbouring H)", "isotope": "35Cl", "quadrupole_coupling_size_MHz": 24.0, "highest_NQR_line_MHz": 12.0}, "F": {"Vzz_1e21_V_per_m2": 18.9, "asymmetry": 0.01}}}, "ground_state": {"method": "r²SCAN", "program": "dft", "energy_above_hull_meV_per_atom": 15, "magnetic_order": "none"}, "notes_on_the_results": {"notes": ["By Löwdin's projections, Cl1's p orbital along the axis of Vzz holds 1.82 electrons, and the two across it 1.95 each on average; Cl2's p orbital along the axis of Vzz holds 1.65 electrons, and the two across it 1.96 each on average. These counts move charge from anions to cations, so they compare only between sites with like neighbours, and to about 0.03 electron. In our tests such counts followed large changes of a gradient, but not always those of about 10%."]}, "run_times": {"this_property": ["r²SCAN single point with electric field gradients (8 atoms, 6×6×6 k-mesh): 13 s on 4 vCPUs (Intel Xeon).", "r²SCAN single point (8 atoms, 6×6×6 k-mesh): 9 s on 4 vCPUs (Intel Xeon).", "Together these used 88 vCPU-seconds."]}}